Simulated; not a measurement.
{"formula": "GeSe", "space_group": "Pnma", "property": "relaxed structure and ground state", "method": {"name": "PBE0", "program": "dft", "in_general": "The crystal is relaxed with density functional theory in a plane-wave PAW code, using PBE0, a hybrid functional with a quarter of exact exchange, with spin. DFT starts from a learned potential's guess (PET-MAD or PET-OMat) where that lies near the starting structure, and from the starting structure too where the guess goes far. A few collinear magnetic orders are tried wherever a moment survives, and the relaxation keeps the starting symmetry unless such an order lowers it. All this is at 0 K, for perfectly ordered crystals, without zero-point energy, spin–orbit coupling, a Hubbard U or long-range dispersion forces. Here r²SCAN relaxes each crystal first and searches its magnetic orders. PBE0 then relaxes it again on a coarser k-mesh, and its energy is corrected to the usual mesh by the change that r²SCAN shows between the two. In HSE06, where we tested it, that leaves an error of about 2 meV per atom in an insulator, and up to 20 in a metal. Where both functionals give a crystal no moments and a gap of over 0.15 eV, and r²SCAN shows that the coarser mesh displaces its structure, that is corrected in the same way.", "caveats": ["PBE0 is meant for wide gaps. In our tests, those that it put under 5 eV were 0.5 eV too wide on average, though ZnO's and AgCl's were a little too narrow."]}, "structure": {"cell": {"a": 11.148, "b": 3.817, "c": 4.552}, "sites": [["Ge", "4c", 0.1279, 0.25, 0.1161], ["Se", "4c", 0.3507, 0.25, 0.9897]], "relaxed_in": "PBE0", "starting_structure": "a measured one from the Crystallography Open Database", "before_relaxation": {"space_group": "Pnma", "cell": {"a": 10.79, "b": 3.82, "c": 4.38}, "sites": [["Ge", "4c", 0.121, 0.25, 0.106], ["Se", "4c", 0.352, 0.25, 0.997]]}}, "values": {"volume_Å3_per_atom": 24.21, "density_g_per_cm3": 5.2, "formation_energy_eV_per_atom": -0.206, "band_gap_eV": 2.03, "least_direct_gap_eV": 2.03, "magnetic_order": "none"}, "measured": ["Measured at an unlisted temperature: a = 10.790 Å, b = 3.820 Å and c = 4.380 Å (Okazaki, Journal of the Physical Society of Japan 13, 1151, 1958; COD 1528768). The relaxed volume is 7.3% larger. In the measured cell, the relaxed fractional coordinates put every atom within 0.09 Å of its measured place."], "notes_on_the_results": {"notes": ["Relaxed GeSe: space group Pnma, 8 atoms in the primitive cell, 24.21 Å³ per atom, 5.20 g/cm³", "Neighbours: Ge has 3 Se (1 at 2.55 and 2 at 2.57 Å) [GeSe₃ trigonal pyramid]. Se has 3 Ge (1 at 2.55 and 2 at 2.57 Å). The shortest Ge–Ge distance is 3.59 Å.", "The strongest bonds, judged by their lengths, form layers, and the shortest contact between those is Ge–Se at 3.57 Å.", "Formation energy: −0.206 eV per atom, from Ge (space group Fd-3m) and trigonal Se (space group P3_121).", "Magnetism: no moments.", "r²SCAN had relaxed the crystal to 24.78 Å³ per atom.", "Band gap (PBE0): 2.03 eV, direct, at Γ. On this structure r²SCAN's gap is 1.08 eV, and direct. PBE0 is meant for wide gaps. In our tests, those that it put under 5 eV were 0.5 eV too wide on average, though ZnO's and AgCl's were a little too narrow."]}, "run_times": {"this_calculation": ["r²SCAN single point, 3 runs (8 atoms): from 6 s (24 k-points) to 42 s (50 k-points, spin-polarised) on 4 vCPUs (Intel Xeon), summing to 82 s.", "r²SCAN relaxation (8 atoms, 50 k-points, 9 steps): 81 s on 4 vCPUs (Intel Xeon).", "r²SCAN relaxation (8 atoms, 210 k-points, 7 steps): 47 s on 16 vCPUs (AMD EPYC).", "PBE0 relaxation (8 atoms, 24 k-points, 7 steps): 4.5 min on 16 vCPUs (AMD EPYC).", "r²SCAN single point with band energies, 2 runs (8 atoms, 50 k-points): 23 s (bands at 34 k-points) and 47 s (bands at 90 k-points) on 4 vCPUs (Intel Xeon).", "PBE0 single point with band energies (8 atoms, 72 k-points, bands at 7 k-points): 66 s on 16 vCPUs (AMD EPYC).", "Together these used 2.0 vCPU-hours."]}}